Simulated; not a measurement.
{"formula": "Ba3SrCa2Te6", "space_group": "C2/m", "property": "surface energy and band edges", "of": {"face": "(1 0 0)", "termination": "Te, with BaCaTe at 0.12 Å beneath it as cut"}, "method": {"name": "r²SCAN+rVV10 on a slab, with HSE06 for the band edges that are marked so", "program": "dft", "known_error": "In our tests on ten faces, ionisation energies were on average 0.4 eV off in HSE06 and 0.8 in r²SCAN, and up to 1.1 and 1.7 too low (MgO), and seven faces' affinities 0.3 and 0.4 eV off on average, and up to 0.9 and 1.2; the surface energy is untested."}, "notes": ["The cut breaks 4.4 Ba–Te (3.43 Å) and 4.4 Ca–Te (3.23 Å) bonds per nm², for the two new faces together.", "The slab is bare and stoichiometric. A learned potential (PET-OMat) chose its cut and starting positions, from which r²SCAN+rVV10 relaxed it, with its middle held. A reconstruction may have been missed.", "The remaining notes are on the crystal's structure and ground state.", "The gap in r²SCAN+rVV10 is typically 20 to 30% too narrow, by our tests.", "With spin–orbit coupling a gap in r²SCAN+rVV10 is usually too narrow, so it needn't be nearer the real one than the gap without."], "structure": {"cell": {"a": 20.774, "b": 4.76, "c": 9.539, "beta": 103.43}, "sites": [["Ba", "2a", 0, 0, 0], ["Ba", "4i", 0.3341, 0, 0.6678], ["Sr", "2c", 0, 0, 0.5], ["Ca", "4i", 0.3321, 0, 0.165], ["Te", "4i", 0.1645, 0, 0.5994], ["Te", "4i", 0.1722, 0, 0.0693], ["Te", "4i", 0.4934, 0, 0.2552]], "relaxed_in": "r²SCAN+rVV10", "starting_structure": "a calculated one from the Alexandria database", "slab": {"atoms": 36, "thickness_A": 30.3, "surface_cell": {"a": 4.76, "b": 9.54, "gamma": 90.0}}}, "values": {"surface_energy_J_per_m2": 0.41, "ionisation_energy_eV": 4.72, "electron_affinity_eV": 2.89, "ionisation_energy_hse06_eV": 4.91, "electron_affinity_hse06_eV": 2.7, "gap_at_face_eV": 1.83, "tensile_surface_stress_averaged_over_directions_N_per_m": 0.7, "outer_atoms_move_out_from_slab_middle_A": {"Te": 0.0}}, "ground_state": {"method": "r²SCAN+rVV10", "program": "dft", "energy_above_hull_meV_per_atom": 23, "magnetic_order": "none"}, "notes_on_the_results": {"notes": ["The values leave out spin–orbit coupling, which takes the crystal's gap from 1.83 to 1.58 eV, and can move both band edges."]}, "run_times": {"this_property": ["The learned potential PET-OMat, first guess at the structure, which DFT may not use (12 atoms): 7 s on 4 vCPUs (Intel Xeon).", "The learned potential PET-OMat, screening and relaxations of candidate slabs, 3 runs (at most 128 atoms): from 45 s (1 face) to 5.7 min (16 faces) on 16 vCPUs, summing to 7.3 min.", "r²SCAN+rVV10 relaxation in a fixed cell, 8 runs (cell with vacuum): from 19 s (24 atoms, 8 k-points, 4 steps) to 6.4 min (96 atoms, 4 k-points, 5 steps) on 16 vCPUs, summing to 15 min.", "r²SCAN+rVV10 single point, 13 runs (cell with vacuum): from 13 s (24 atoms, 15 k-points) to 4.5 min (96 atoms, 4 k-points) on 16 vCPUs, summing to 16 min.", "r²SCAN+rVV10 single point, 4 runs: from 18 s (12 atoms, 44 k-points) to 44 s (24 atoms, 6 k-points, cell with vacuum) on 4 vCPUs, summing to 1.8 min.", "r²SCAN+rVV10 single point with band energies, 4 runs (cell with vacuum): from 37 s (36 atoms, 15 k-points, bands at 18 k-points) to 8.2 min (96 atoms, 4 k-points, bands at 14 k-points) on 16 vCPUs (AMD EPYC), summing to 19 min.", "r²SCAN+rVV10 single point with band energies, 2 runs (12 atoms, bands at 1 k-point): 15 s (25 k-points) and 17 s (30 k-points) on 4 vCPUs (Intel Xeon).", "HSE06 single point with band energies (12 atoms, 30 k-points, bands at 3 k-points): 18 s on 32 vCPUs (AMD EPYC).", "HSE06 single point, 4 runs (cell with vacuum): from 61 s (24 atoms, 6 k-points) to 2.2 min (60 atoms, 1 k-point) on 16 vCPUs, summing to 6.7 min.", "Together these used 17 vCPU-hours.", "These runs were for 4 cuts of its faces together."]}}